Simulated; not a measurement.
{"property": "formation energy and charge levels of a defect in a 2D semiconductor or insulator", "host": "monolayer ZrSe₂ (1T)", "formula": "ZrSe2", "defect": "the atoms of SH on a site of Se", "symbol": "SH_Se", "series": ["Groups on a site of Se, in monolayer ZrSe₂, with what is put in changing", "Monolayers with SH on the site of an anion, with the host changing"], "method": "Plane-wave PAW DFT in our DFT code, on a free-standing monolayer that repeats only in its plane, with no symmetry and no vibrations. r²SCAN+rVV10 made 75 rough relaxations in a cell of 36 sites at one k-point, from different sites, remade bonds, random moves and net spins, and from the lowest neutral shapes among 120 relaxations in a learned potential. The search had no starts from the learned potential PET-MAD. In 3,051 other cases its starts gave a neutral form over 0.1 eV (4% of a typical gap) below the other first starts' in 1.0%, and such a form of another defect in 2.4%. That test covered only neutral states. r²SCAN+rVV10 relaxed the lowest few at each charge in the main cell of 108 sites at Γ, and HSE06, which has no dispersion here, relaxed the lowest few of those, and each charge's shape at the next. r²SCAN+rVV10 also tried HSE06's lowest. rev-vdW-DF2 relaxed only r²SCAN+rVV10's lowest, or failing that HSE06's. Each of these three functionals has its own lattice, which is held. Forces were brought under 0.025 eV/Å. The charges from −2 to +2 were tried. The screened hybrid is a single point on HSE06's structure. It is r²SCAN with a share of exact exchange that follows the sheet's calculated screening, from 7% at short range to 100% at long range. Spin–orbit coupling is only in the values that name it, which are single points with any moment along the normal. Each listed charge's lowest state in the main cell was tested by our DFT code's search for lower electronic states. A charged cell is corrected to a lone defect by our own form of the dielectric-slab correction (after Komsa and others, Phys. Rev. X 4, 031044), with r²SCAN+rVV10's static polarisabilities and the far atoms' potentials.", "lab_check_and_known_error": "This kind missed its lab check for levels, sites and ionisation energies, and passed it for the type of doping. The levels were measured by tunnelling in Mo and W dichalcogenides on substrates, while these sheets are free, and are themselves uncertain by 0.1 to 0.35 eV. With spin–orbit shifts added, HSE06's one-electron levels missed 21 measured depths by 0.30 eV on average (14% of the gap, against a mark of 10%), mostly by being shallower, and ordered 87% of clearly different pairs rightly. Its charge transition levels missed 12 by 0.29 eV (15%), the screened hybrid's by 0.27 (14%), and both ordered only 55% rightly. HSE06 had the measured type of doping in 24 of 26 cases, and the site, shape or spin in 10 of 14, some of them measured on thicker crystals, and two hosts' ionisation energies missed by 3% on average. Before doubtful measurements were set aside those were 25 of 29, 10 of 15 and, for three hosts, 6%. No formation energy was checked against a measurement. In r²SCAN+rVV10, and mostly in Mo and W dichalcogenides, a cell about twice as large moved formation energies and levels by 0.02 eV on average (under 1% of the mean energy or gap), though a shallow carrier's can move by 0.2. In that functional VASP repeated 49 formation energies to 0.02 eV on average (0.7% of their mean size), and 99 levels to under 0.01 eV (0.3% of the gap). In 59 cases from across this kind, a search with three times the starts found an HSE06 state that was over 0.1 eV lower (4% of a typical gap) at 10 of 195 charges, by up to 0.85 eV, though at none in a Mo or W dichalcogenide.", "definitions": "A defect counts as named while its guests stay near their sites and no other atom leaves its own by most of a bond. Other defects of the same atoms, such as swaps, weren't searched in full. Charge transition levels are thermodynamic, between the lowest shapes and spins found at each charge, and include the weakly screened energy of charging a sheet in vacuum. Of the band gaps, only the screened hybrid's and G₀W₀'s have that energy too, so a level just beyond another method's edge (a negative depth) can be inside a free sheet's gap. The screened hybrid's depths can be a few tenths of an eV too large, as its gap is mostly wider than G₀W₀'s and lacks spin–orbit coupling. A substrate or a dielectric would narrow the gap, and make donors and acceptors shallower. A carrier spreads over the cell if its mean weight on the outer half of the atoms is over 60% of that on all. A charge that is only such a carrier isn't counted, and a method that doesn't hold a charge has no value for its levels. A defect that is positive at mid-gap acts as a donor, and one that is negative as an acceptor, while a neutral one may still be a deep trap. There two charges are given where a level lies within 0.1 eV, and a neutral defect's spread carrier counts as given up. The screening length is 2π times the in-plane polarisability. One-electron levels are Kohn–Sham eigenvalues above that method's valence band, aligned by the far atoms with no charge correction. They're among the ten bands on either side of the last filled one, less those that spread over the cell. Without spin or spin–orbit coupling each holds two electrons. HSE06's solid reservoirs have r²SCAN+rVV10's cells, which are scaled to its own minimum unless they hold layers, chains or molecules. In a limit that is rich in one of the host's elements, the monolayer sets the other's, and no further compound is considered. A method in which the monolayer is unstable against its elements has no such limits. Heights count from the bent sheet, and nearest atoms are in Å from the defect's middle, with z along the normal. Moments are Hirshfeld's. A small v is a vacancy.", "notes": ["At the charge +2, r²SCAN+rVV10 didn't hold a further hole at the defect.", "At the charge -2, r²SCAN+rVV10 didn't hold a further electron at the defect."], "host_values": {"lattice_constants_Å": {"HSE06": [3.792], "r²SCAN+rVV10": [3.793], "rev-vdW-DF2": [3.777]}, "bonds_in_HSE06_Å": {"Zr–Se": [2.69]}, "band_gap_eV": {"HSE06": 1.21, "screened hybrid": 1.82, "r²SCAN+rVV10": 0.84, "rev-vdW-DF2": 0.46, "r²SCAN+rVV10 with spin–orbit coupling": 0.69, "G₀W₀ from r²SCAN, on HSE06's structure": 1.74}, "valence_band_from_the_vacuum_eV": {"HSE06": -6.18, "screened hybrid": -6.5, "r²SCAN+rVV10": -5.99, "rev-vdW-DF2": -5.76, "r²SCAN+rVV10 with spin–orbit coupling": -5.83}, "static_screening_length_in_r²SCAN+rVV10_Å": 169.1, "carriers_trapped_by_the_perfect_sheet": {"about": "In the same cells and methods, the sheet with no defect was searched for a pair of holes or of electrons that traps itself, from joined atoms and broken bonds, and in HSE06 for a single carrier, from a few distortions. A positive depth means that they are lower trapped than in the band, and a negative one that the state is metastable. No barrier to trapping was calculated, and none of this was checked against a measurement.", "states": [{"carriers": "two holes", "structure_in_HSE06": "Of the host's atoms, these have drawn together: Se–Se from 3.79 to 2.39 Å. Of the host's atoms, these have drawn apart: Se–Zr from 2.69 to 3.69 Å (×2). The sheet bends by 0.3 Å across the cell.", "transition": "(+2/0)", "above_the_valence_band_eV": {"HSE06": -0.48, "screened hybrid": -0.25, "r²SCAN+rVV10": -0.73}}]}, "formation_energy_eV_per_formula_unit": {"HSE06": -4.71, "r²SCAN+rVV10": -4.49, "rev-vdW-DF2": -3.9}}, "formation_energy_when_neutral_eV": {"caution": "Some of these results are doubtful; see the notes after them.", "from α-S, H₂ gas and solid Se (P3_121)": {"HSE06": 0.5, "r²SCAN+rVV10": 0.35, "rev-vdW-DF2": 0.16}, "on the two limits": "They are lower bounds, since a guest's own compounds with the host's elements may form first, which can raise them by several eV.", "Zr-rich, with S from α-S and H from H₂ gas": {"HSE06": -1.85, "r²SCAN+rVV10": -1.9, "rev-vdW-DF2": -1.78}, "Se-rich, with S from α-S and H from H₂ gas": {"HSE06": 0.5, "r²SCAN+rVV10": 0.35, "rev-vdW-DF2": 0.16}, "notes_on_the_results": {"caution": ["A carrier spreads over the cell, so this value depends on the cell's size. In r²SCAN+rVV10 it moves by +0.12 eV from Γ to the zone's boundary."]}}, "charge_with_the_Fermi_level_at_mid_gap": {"HSE06": "+1", "screened hybrid": "+1", "r²SCAN+rVV10": "+1", "rev-vdW-DF2": "+1"}, "charges_stable_within_the_gap": {"HSE06": [1, 0], "screened hybrid": [1, 0, -1]}, "charge_transition_levels": [{"transition": "(+1/0)", "caution": "Some of these results are doubtful; see the notes after them.", "from_the_vacuum_eV": {"HSE06": -5.19, "screened hybrid": -5.21, "r²SCAN+rVV10": -5.33, "rev-vdW-DF2": -5.47, "r²SCAN+rVV10 with spin–orbit coupling": -5.33}, "above_the_valence_band_eV": {"HSE06": 0.99, "screened hybrid": 1.28, "r²SCAN+rVV10": 0.66, "rev-vdW-DF2": 0.29, "r²SCAN+rVV10 with spin–orbit coupling": 0.51}, "below_the_conduction_band_eV": {"HSE06": 0.22, "screened hybrid": 0.54, "r²SCAN+rVV10": 0.18, "rev-vdW-DF2": 0.17, "r²SCAN+rVV10 with spin–orbit coupling": 0.18}, "notes_on_the_results": {"caution": ["A carrier spreads over the cell, so this is a shallow, band-like level whose depth is mostly set by the cell's size, above all in the screened hybrid. In r²SCAN+rVV10 it moves by +0.07 eV from Γ to the zone's boundary."]}}, {"transition": "(0/-1)", "caution": "Some of these results are doubtful; see the notes after them.", "from_the_vacuum_eV": {"HSE06": -4.85, "screened hybrid": -4.92, "r²SCAN+rVV10": -4.8, "rev-vdW-DF2": -4.83, "r²SCAN+rVV10 with spin–orbit coupling": -4.8}, "above_the_valence_band_eV": {"HSE06": 1.33, "screened hybrid": 1.58, "r²SCAN+rVV10": 1.18, "rev-vdW-DF2": 0.93, "r²SCAN+rVV10 with spin–orbit coupling": 1.03}, "below_the_conduction_band_eV": {"HSE06": -0.12, "screened hybrid": 0.25, "r²SCAN+rVV10": -0.34, "rev-vdW-DF2": -0.47, "r²SCAN+rVV10 with spin–orbit coupling": -0.34}, "notes_on_the_results": {"caution": ["A carrier spreads over the cell at one of the two charges, so this value depends on the cell's size. In r²SCAN+rVV10 it moves by -0.04 eV from Γ to the zone's boundary. In HSE06 at the charge -1 the group has parted, so this level includes breaking its bond. At the charge -1 the carrier is lower when spread over the cell in HSE06 and r²SCAN+rVV10, where a higher state that holds it is counted."]}}], "agreement_of_the_methods": "HSE06, r²SCAN+rVV10 and rev-vdW-DF2 agree on the sign of the formation energy from the elements, and span 0.34 eV, or 68% of the largest. HSE06, screened hybrid, r²SCAN+rVV10 and rev-vdW-DF2 agree on its charge at mid-gap. From the vacuum, the 4 functionals' (+1/0) levels span 0.28 eV, or 23% of HSE06's gap. From the vacuum, the 4 functionals' (0/-1) levels span 0.12 eV, or 10% of HSE06's gap.", "states": [{"charge": 1, "method": "HSE06", "net_spin_μB": 0, "structure": "One S lies 0.29 Å inwards from a site of Se, with 1 H at 1.34 Å and 3 Zr at 2.72 Å. One H lies 1.06 Å outwards from a site of Se, with 1 S at 1.34 Å.", "Bader_charges_e": ["S -0.72", "H +0.07"], "one_electron_levels_in_the_gap_eV": {"HSE06": [], "r²SCAN+rVV10 with spin–orbit coupling": []}, "charge_correction_eV": 0.44, "nearest_atoms": ["S 0.00 0.00 1.16", "H 0.00 0.00 2.50", "Zr 0.00 -2.35 -0.21", "Zr -2.03 1.17 -0.22", "Zr 2.03 1.17 -0.22", "Se -1.88 -1.09 -1.67", "Se 1.88 -1.09 -1.67", "Se 0.00 2.17 -1.67", "Se 1.86 -3.25 1.46", "Se -1.87 -3.25 1.46", "Se 3.74 0.01 1.45", "Se -3.75 0.01 1.45", "Se 1.88 3.24 1.45", "Se -1.88 3.24 1.45"], "next_states_found": [{"higher_by_eV": {"HSE06": 0.22}, "net_spin_μB": 0, "structure": "One S lies 0.22 Å inwards from a site of Se, with 3 Zr at 2.53 and 2.57 (×2) Å. One H lies 1.33 Å beyond the sheet's outer plane of atoms, in line with a site of Se along the normal, with 1 Se at 1.46 Å."}]}, {"charge": 0, "method": "HSE06", "net_spin_μB": 1, "structure": "One S lies 0.29 Å inwards from a site of Se, with 1 H at 1.34 Å and 3 Zr at 2.71 Å. One H lies 1.05 Å outwards from a site of Se, with 1 S at 1.34 Å.", "Bader_charges_e": ["S -0.72", "H +0.06"], "electrons_spread_over_the_cell": 1, "one_electron_levels_in_the_gap_eV": {"HSE06": [], "r²SCAN+rVV10 with spin–orbit coupling": []}, "nearest_atoms": ["S 0.00 0.00 1.16", "H 0.00 0.00 2.50", "Zr 0.00 -2.34 -0.20", "Zr 2.03 1.17 -0.20", "Zr -2.03 1.17 -0.20", "Se 0.00 2.19 -1.66", "Se -1.89 -1.09 -1.66", "Se 1.89 -1.09 -1.66", "Se -1.89 3.24 1.47", "Se -1.87 -3.25 1.46", "Se -3.75 0.01 1.46", "Se 1.86 -3.25 1.46", "Se 1.88 3.24 1.47", "Se 3.75 0.01 1.46"], "next_states_found": [{"higher_by_eV": {"HSE06": 0.22}, "net_spin_μB": 1, "structure": "One S lies 0.21 Å inwards from a site of Se, with 3 Zr at 2.53 and 2.57 (×2) Å. One H lies 1.33 Å beyond the sheet's outer plane of atoms, in line with a site of Se along the normal, with 1 Se at 1.46 Å."}, {"higher_by_eV": {"HSE06": 1.16}, "net_spin_μB": 1, "structure": "One S lies 0.30 Å inwards and 0.09 Å sideways from a site of Se, with 3 Zr at 2.51 (×2) and 2.65 Å. One H lies 0.62 Å beyond the sheet's outer plane of atoms, in line with a site of Zr along the normal, with 1 Zr at 1.81 Å. The sheet bends by 0.2 Å across the cell."}]}, {"charge": -1, "method": "HSE06", "net_spin_μB": 0, "structure": "One S lies 0.30 Å inwards and 0.09 Å sideways from a site of Se, with 3 Zr at 2.51 (×2) and 2.66 Å. One H lies 0.63 Å beyond the sheet's outer plane of atoms, in line with a site of Zr along the normal, with 1 Zr at 1.81 Å. The sheet bends by 0.2 Å across the cell.", "Bader_charges_e": ["S -1.14", "H -0.33"], "one_electron_levels_in_the_gap_eV": {"HSE06": [], "r²SCAN+rVV10 with spin–orbit coupling": []}, "charge_correction_eV": 0.41, "nearest_atoms": ["S -0.91 -0.52 1.08", "H 0.91 0.52 -2.39", "Zr 0.89 0.52 -0.58", "Se 0.92 -1.90 -1.84", "Se -1.18 1.75 -1.84", "Se 3.01 1.73 -1.82", "Zr -0.97 -2.71 -0.16", "Zr -2.83 0.52 -0.16", "Se 2.70 -0.52 1.29", "Se 0.90 2.60 1.29", "Se -2.94 -1.69 -1.72", "Se -4.72 -0.55 1.47", "Se -2.84 -3.81 1.46", "Se -2.85 2.68 1.45", "Se 0.90 -3.81 1.45"], "next_states_found": [{"higher_by_eV": {"HSE06": 0.01}, "net_spin_μB": 0, "structure": "One S lies 0.12 Å inwards and 0.20 Å sideways from a site of Se, with 3 Zr at 2.52 (×2) and 2.59 Å. One H lies 0.59 Å beyond the sheet's outer plane of atoms, in line with a site of Zr along the normal, with 1 Zr at 1.81 Å. The sheet bends by 0.2 Å across the cell."}]}], "lowest_neutral_shapes_of_the_search": [{"method": "r²SCAN+rVV10, roughly, in the small cell", "above_the_lowest_eV": 0.0, "net_spin_μB": 1, "structure": "One S lies 0.22 Å inwards from a site of Se, with 1 H at 1.35 Å and 3 Zr at 2.67 Å. One H lies 1.13 Å outwards from a site of Se, with 1 S at 1.35 Å."}, {"method": "r²SCAN+rVV10, roughly, in the small cell", "above_the_lowest_eV": 0.21, "net_spin_μB": 1, "structure": "One S lies 0.20 Å inwards from a site of Se, with 3 Zr at 2.52, 2.57 and 2.60 Å. One H lies 1.36 Å beyond the sheet's outer plane of atoms, in line with a site of Se along the normal, with 1 Se at 1.46 Å."}, {"method": "r²SCAN+rVV10, roughly, in the small cell", "above_the_lowest_eV": 0.31, "net_spin_μB": 1, "structure": "One S lies 0.23 Å inwards from a site of Se, with 3 Zr at 2.56 Å. One H lies 0.27 Å beyond the sheet's outer plane of atoms, with 1 Se at 1.57 Å and 1 Zr at 2.13 Å."}, {"method": "r²SCAN+rVV10, roughly, in the small cell", "above_the_lowest_eV": 0.32, "net_spin_μB": 1, "structure": "One S lies 0.20 Å inwards from a site of Se, with 3 Zr at 2.54, 2.56 and 2.59 Å. One H lies 0.26 Å beyond the sheet's outer plane of atoms, with 1 Se at 1.58 Å and 1 Zr at 2.13 Å."}], "run_times": ["r²SCAN+rVV10 single point in our DFT code (36 atoms): 15 s on 4 vCPUs (AMD EPYC).", "r²SCAN+rVV10 rough relaxations of the search, up to eight in turn, in our DFT code, 17 runs (37 atoms): 89 to 1,935 s each on 4 vCPUs (AMD EPYC 9755).", "relaxations with a learned potential, and not DFT (37 atoms): 3 s on one shared H100.", "r²SCAN+rVV10 single point in our DFT code, 5 runs (108 to 109 atoms): 99 to 297 s each on 16 vCPUs (AMD EPYC, AMD EPYC 9755).", "r²SCAN+rVV10 relaxation in our DFT code, 13 runs (109 atoms): 216 to 1,281 s each on 16 vCPUs (AMD EPYC 9755, Intel Xeon 6975P-C).", "HSE06 single point in our DFT code (108 atoms): 17 s on one H200.", "HSE06 relaxation in our DFT code, 8 runs (109 atoms): 16 to 32 s each on one H100.", "HSE06 search for a lower electronic state in our DFT code, 4 runs (109 atoms): 54 to 78 s each on one H100.", "r²SCAN+rVV10 search for a lower electronic state in our DFT code, 4 runs (109 atoms): 564 to 869 s each on 16 vCPUs (AMD EPYC 9755, Intel Xeon Platinum 8375C).", "screened hybrid single point in our DFT code (108 atoms): 40 s on one H200.", "screened hybrid single point with a search for a lower electronic state in our DFT code, 3 runs (109 atoms): 75 to 207 s each on one H100.", "rev-vdW-DF2 single point in our DFT code (108 atoms): 76 s on 16 vCPUs (AMD EPYC).", "rev-vdW-DF2 relaxation with a search for a lower electronic state in our DFT code, 3 runs (109 atoms): 190 to 513 s each on 16 vCPUs (AMD EPYC 9755, Intel Xeon 6975P-C).", "r²SCAN+rVV10 spin–orbit single point in our DFT code (108 atoms): 14 s on one H200.", "r²SCAN+rVV10 spin–orbit single point with a search for a lower electronic state in our DFT code, 3 runs (109 atoms): 29 to 52 s each on one H100."]}